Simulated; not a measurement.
{"material": "amorphous HfSiO₄", "defect": "Lu in place of Hf", "method": "These results are calculated by density functional theory, in the hybrid HSE06 unless a key names another functional. The film is modelled by 6 periodic cells, with no surface, which were chosen from 8 for a low energy, a wide gap and few dangling bonds. First the learned potential PET-MAD-S 1.6 quenched them from the melt at about 70 K/ps, with springs to keep hot anions from pairing. r²SCAN then aged each by keeping whichever of over 100 local disturbances lowered it, and r²SCAN+rVV10 relaxed it to zero stress. Plain r²SCAN then relaxed its atoms once more. Each site is a random Hf atom of a cell. The film only relaxes about the defect, and isn't melted or annealed with it, so an impurity that was there during growth may be bonded otherwise. Our plane-wave PAW DFT code relaxed each charge at fixed volume and spin, first in r²SCAN (500 eV) from distorted starts and from the neighbouring charges' structures, and then in HSE06 (450 eV) from the best of those, at Γ. Spin–orbit coupling and zero-point motion are left out. Charged cells have Kumagai and Oba's correction, and vertical levels that of Gake et al., both in our own code, with the film's dielectric constants from perturbation theory in r²SCAN, at Γ in one to three of its cells.", "known_error": "In our tests, mostly on vacancies, H and main-group guests in oxides and nitrides, a site's thermodynamic level in HSE06 moved by 0.05 eV in VASP at the same structures (root mean square), by 0.2 in a cell four times as large, and by 0.2 with 60% more starts, which moved a mean of six sites by 0.1. Most hardly moved, and a few by 1 eV or more. Those starts moved HSE06's vertical levels by 0.4 eV, and formation energies in both HSE06 and r²SCAN by 0.2, apart from two sites in Si₃N₄. Where we compared them, HSE06's gaps of such cells lay from about 1.5 eV under measured ones (SiO₂ and AlN) to about 1 over (Nb₂O₅), so whether a level near an edge is in a real film's gap isn't settled.", "check_against_measurements": "In HSE06, eleven vertical levels in amorphous oxides were 0.9 eV from measured absorption, photoemission and detrapping energies (root mean square), which misses our bar of 0.6, though an absorption also has the attraction that these leave out. The error in a change was 1.2 eV, against 2.1 for predicting none. HSE06's thermodynamic levels in two silicate glasses failed against redox potentials in melts: under 80% of pairs were in order, and changes were worse than predicting none. A melt compensates each charge and these cells don't, and the errors follow the defect's charge, by about 1 eV for each unit.", "definitions": "A level is the Fermi level at which two relaxed charges are equal in energy, whatever barrier lies between them. A vertical level keeps the atoms of its first charge, and has no attraction between electron and hole. Each method's edges are its own highest filled and lowest empty levels of the same cell with nothing added. They can be tail states, and they and the film's own traps can lie on the miscoordinated atoms that a fast quench leaves. U is the level at which a charge gains an electron less that at which it loses one. It is given only at sites where every carrier is on or beside the defect, and the spin on the Lu changes in both steps with no bond between anions made or broken, so its mean needn't be the difference of the mean levels. A carrier counts as spread if under about half of it lies in a sphere of 15 atoms' volume. So small a cell can't hold a shallow, hydrogen-like state. A state with no unpaired electron is spin-restricted. Each method has its own state of each charge, which is the lowest that it found, except that one with a spread carrier has to be 0.7 eV lower to count, and one with a carrier trapped elsewhere 0.5 eV. Charges that weren't tried can be lower, as the film itself can trap further carriers. A bond is any contact within 0.45 Å of the covalent radii's sum that no third atom bridges at over 80°. Formation energies have the Fermi level at the method's own valence edge, and exchange atoms with hcp Lu and hcp Hf. They leave out what the glass itself gained, where undoing the defect shows a gain. If the Lu held all the change, its formal valence would be the charge plus 4. An atom's spin or share is that in its Voronoi cell.", "charges_tried": ["0", "−1"], "site": "1 of 6", "place_angstrom": [9.54, 1.51, 6.75], "bonds_of_the_Hf_that_was_there_in_r2scan": "O at 2.00, O at 2.01, O at 2.09, O at 2.09, O at 2.10, O at 2.21 Å", "the_host_cells_atoms_by_number_of_bonds_in_r2scan": {"Hf": {"5": 2, "6": 12, "7": 2, "8": 2}, "O": {"2": 36, "3": 31, "4": 5}, "Si": {"4": 17, "5": 1}}, "structure_before_relaxing_made_from_the_r2scan_host": {"lattice_angstrom": [[11.572, 0.355, 0.356], [0.357, 11.033, -0.283], [0.352, -0.285, 11.253]], "positions_angstrom": {"Hf1": [3.25, 3.2, 6.67], "Hf2": [8.77, 5.44, 6.01], "Hf3": [0.59, 6.2, 6.61], "Hf4": [2.67, 8.62, 6.15], "Hf5": [2.84, 6.57, 9.41], "Hf6": [0.67, 9.71, -0.12], "Hf7": [3.5, 2.41, 3.36], "Hf8": [0.32, 1.63, 1.77], "Hf9": [6.57, 3.13, 6.55], "Hf10": [3.47, 0.75, 0.31], "Hf11": [0.49, 3.52, 4.79], "Hf12": [5.27, 6.72, 6.67], "Hf13": [10.59, 7.65, 10.1], "Hf14": [1.68, 0.74, 9.2], "Hf15": [11.48, 4.37, 10.07], "Hf16": [1.31, 0.48, 5.88], "Hf17": [6.05, 4.79, 9.26], "O18": [0.95, 11.45, 3.17], "O19": [2.25, 2.2, 5.0], "O20": [1.36, 9.3, 1.7], "O21": [9.23, 7.22, 6.86], "O22": [10.44, 0.63, 1.52], "O23": [2.72, 4.37, 1.02], "O24": [3.57, 7.61, -0.39], "O25": [12.03, 2.6, 9.55], "O26": [6.79, 7.86, 6.3], "O27": [2.51, 6.87, 7.48], "O28": [1.27, 7.74, 10.05], "O29": [8.77, 8.81, 4.76], "O30": [7.35, 1.3, 6.93], "O31": [4.82, 6.25, 8.56], "O32": [0.79, 5.78, 1.98], "O33": [4.19, 7.6, 5.08], "O34": [7.98, 6.93, 1.69], "O35": [8.7, 7.55, 10.51], "O36": [-0.24, 2.93, 3.08], "O37": [8.14, 6.01, 4.29], "O38": [10.87, 5.4, 5.78], "O39": [4.35, 8.7, 7.47], "O40": [11.38, 2.32, 6.17], "O41": [5.96, 10.83, 7.88], "O42": [2.33, 1.64, 7.45], "O43": [4.88, 3.63, 7.69], "O44": [1.59, -0.82, 7.57], "O45": [10.54, 9.04, 8.75], "O46": [7.94, 2.31, 10.97], "O47": [0.63, 8.27, 6.69], "O48": [7.37, 4.51, 2.29], "O49": [1.61, 0.21, 11.35], "O50": [9.88, 5.38, 2.55], "O51": [4.13, 5.16, 5.46], "O52": [1.75, 9.58, 4.54], "O53": [8.53, -0.8, 2.84], "O54": [9.13, 0.39, 5.13], "O55": [3.86, 10.68, 9.33], "O56": [8.26, 9.83, 7.06], "O57": [7.31, 3.33, 8.68], "O58": [2.26, 4.65, 9.83], "O59": [8.8, 3.46, 6.42], "O60": [4.78, 4.02, 10.45], "O61": [3.35, 6.24, 2.9], "O62": [3.01, 2.12, 10.37], "O63": [1.59, 4.37, 6.51], "O64": [11.44, 6.11, 8.83], "O65": [4.05, 9.95, 0.64], "O66": [9.31, 1.62, 8.73], "O67": [11.15, 5.99, 11.46], "O68": [11.04, 9.53, 3.81], "O69": [12.18, 10.65, 9.55], "O70": [4.76, 1.98, 5.74], "O71": [7.08, 1.96, 2.25], "O72": [11.33, 11.1, 6.94], "O73": [7.05, 5.64, 10.69], "O74": [2.15, 4.15, 3.54], "O75": [9.59, 4.01, 9.84], "O76": [5.38, 1.24, 0.36], "O77": [3.33, -0.32, 5.83], "O78": [6.33, 10.63, 5.29], "O79": [10.3, 9.41, 0.4], "O80": [6.86, 3.3, 4.59], "O81": [6.02, 8.14, 0.68], "O82": [4.99, 3.48, 2.77], "O83": [5.7, 8.91, 9.7], "O84": [4.37, 0.65, 3.6], "O85": [2.46, 1.77, 1.84], "O86": [7.9, 0.17, 0.53], "O87": [1.85, 6.72, 5.0], "O88": [11.48, 3.96, 0.87], "O89": [6.81, 5.27, 6.91], "Si90": [6.59, 3.31, 3.01], "Si91": [7.07, 10.86, 6.71], "Si92": [3.26, 3.67, 10.72], "Si93": [2.26, 5.2, 2.3], "Si94": [9.12, -0.37, 1.41], "Si95": [0.91, 9.81, 3.16], "Si96": [11.12, 5.43, 1.56], "Si97": [4.96, 9.76, 8.54], "Si98": [8.31, 8.41, 6.26], "Si99": [9.52, 10.05, 4.04], "Si100": [4.74, 8.7, -0.11], "Si101": [7.26, 7.19, 0.26], "Si102": [11.75, 9.94, 8.05], "Si103": [6.94, 1.49, 0.7], "Si104": [8.58, 2.77, 9.56], "Si105": [3.35, 6.29, 4.53], "Si106": [4.61, 0.39, 5.17], "Si107": [8.31, 5.74, 2.7], "Lu108": [9.54, 1.51, 6.75]}}, "gap_in_hse06_ev": 5.88, "gap_in_r2scan_ev": 4.72, "levels": [{"charges": "0/−1", "above_valence_edge_in_hse06_ev": 1.35, "below_conduction_edge_in_hse06_ev": 4.53, "above_valence_edge_in_r2scan_ev": 0.58, "notes_on_hse06": ["Here the spin changes on the atoms beside the Lu, and hardly on the Lu itself."]}], "vertical_levels": [{"from_charge": "0", "to_charge": "−1", "above_valence_edge_in_hse06_ev": 2.92, "below_conduction_edge_in_hse06_ev": 2.96}, {"from_charge": "−1", "to_charge": "0", "above_valence_edge_in_hse06_ev": 0.16, "below_conduction_edge_in_hse06_ev": 5.72}], "states_in_hse06": [{"charge": "0", "unpaired_electrons": 1, "carriers": "on or beside the defect", "lowest_of_the_charges_tried_at_fermi_levels": "below 1.35 eV", "formation_energy_in_r2scan_ev": 2.93, "bonds_of_the_added_Lu": "O at 2.05, O at 2.14, O at 2.17, O at 2.21, O at 2.26, O at 2.36 Å", "atoms_with_most_spin": [{"atom": "O66", "spin": 0.89, "from_the_added_atom_angstrom": 2.4, "bonds": "Si at 1.68, Lu at 2.36 Å"}], "other_minima": [{"uncorrected_energy_over_this_in_hse06_ev": 0.24, "unpaired_electrons": 1}], "unpaired_electrons_tried_in_either_method": [1], "starts": {"HSE06": 3, "r²SCAN": 9}, "largest_force_ev_per_angstrom": 0.027, "relaxed_positions_of_atoms_that_moved_over_0.15_angstrom": {"O46": [7.86, 2.37, 11.11], "O48": [7.48, 4.4, 2.32], "O53": [8.51, -0.94, 2.75], "O54": [9.04, 0.38, 4.96], "O66": [9.24, 1.59, 8.95], "Si104": [8.48, 2.88, 9.73]}}, {"charge": "−1", "unpaired_electrons": 0, "lowest_of_the_charges_tried_at_fermi_levels": "above 1.35 eV", "formation_energy_in_r2scan_ev": 3.51, "correction_included_in_hse06_ev": 0.22, "bonds_of_the_added_Lu": "O at 2.11, O at 2.12, O at 2.16, O at 2.20, O at 2.25, O at 2.28 Å", "unpaired_electrons_tried_in_either_method": [0], "starts": {"HSE06": 1, "r²SCAN": 7}, "largest_force_ev_per_angstrom": 0.029, "relaxed_positions_of_atoms_that_moved_over_0.15_angstrom": {"O66": [9.26, 1.56, 8.87]}}]}